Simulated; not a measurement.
{"formula": "Sn3AsTeS", "space_group": "P2_1/m", "property": "electric field gradients and quadrupole couplings", "method": {"name": "r²SCAN+rVV10", "program": "dft", "known_error": "In our tests on 74 crystals, 83 quadrupole couplings of various elements lay typically 10% from the measured ones, and within 25% four times in five, though small ones can be far off."}, "notes": ["The gradients are for atoms at rest. Vzz is the tensor's principal value of largest size. A coupling is the size of eQVzz/h, for the isotope's tabulated quadrupole moment Q (Stone, IAEA, INDC(NDS)-0833, 2021). A site's number counts its element's sites in the structure's order.", "Spin–orbit coupling is left out, which can move the gradients at and beside Sn and Te. In our tests it moved some heavy elements' by next to nothing, and Bi's in Bi₂Se₃ by over half."], "caution": "Some of these results are doubtful; see the notes after them.", "values": {"sites": {"Sn1": {"Vzz_1e21_V_per_m2": -10.1, "asymmetry": 0.1}, "Sn2": {"Vzz_1e21_V_per_m2": -14.6, "asymmetry": 0.21}, "Sn3": {"Vzz_1e21_V_per_m2": 11.0, "asymmetry": 0.23}, "As": {"Vzz_1e21_V_per_m2": -8.57, "asymmetry": 0.17, "Vzz_axis": "towards a neighbouring Sn", "isotope": "75As", "quadrupole_coupling_size_MHz": 64.4, "highest_NQR_line_MHz": 32.4}, "Te": {"Vzz_1e21_V_per_m2": 10.5, "asymmetry": 0.94}, "S": {"Vzz_1e21_V_per_m2": 2.18, "asymmetry": 0.1, "isotope": "33S", "quadrupole_coupling_size_MHz": 3.66, "highest_NQR_line_MHz": 1.83}}}, "structure": {"cell": {"a": 8.615, "b": 4.125, "c": 10.344, "beta": 87.07}, "sites": [["Sn", "2e", 0.1, 0.25, 0.1212], ["Sn", "2e", 0.3203, 0.25, 0.4371], ["Sn", "2e", 0.642, 0.25, 0.1374], ["As", "2e", 0.1318, 0.25, 0.858], ["Te", "2e", 0.6282, 0.25, 0.828], ["S", "2e", 0.6208, 0.25, 0.4017]], "relaxed_in": "r²SCAN+rVV10", "starting_structure": "a calculated one from the Alexandria database"}, "ground_state": {"method": "r²SCAN+rVV10", "program": "dft", "energy_above_hull_meV_per_atom": 112, "magnetic_order": "none"}, "notes_on_the_results": {"notes": ["At As, a coarser mesh of k-points changes the gradient by 5%.", "By Löwdin's projections, As's p orbital along the axis of Vzz holds 1.29 electrons, and the two across it 1.16 each on average. These counts move charge from anions to cations, so they compare only between sites with like neighbours, and to about 0.03 electron. In our tests an imbalance of under 0.2 electron followed the gradient poorly.", "At Sn1, Sn2, Sn3, Te and S, a coarser mesh of k-points may change the gradient by up to a quarter, or by 0.04 × 10²¹ V/m² where it is small.", "Where the asymmetry is near 1, Vzz's sign and axis say little."]}, "run_times": {"this_property": ["r²SCAN+rVV10 single point with electric field gradients, 2 runs (12 atoms): 19 s (240 k-points) and 29 s (540 k-points) on 16 vCPUs (AMD EPYC).", "r²SCAN+rVV10 single point (12 atoms, 240 k-points): 27 s on 16 vCPUs (AMD EPYC).", "Together these used 20 vCPU-minutes."]}}